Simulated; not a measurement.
{"formula": "ScTi2Cu4", "space_group": "I4/mmm", "property": "optical response and colour of a metal", "method": {"name": "r²SCAN", "program": "dft", "known_error": "In our tests on 21 metals, its reflectance near 633 nm missed the measured one by 4 percentage points in the median, but by 19 to 28 in copper, TiN and AuAl₂, and in an earlier test by 38 in VN."}, "notes": ["The spectrum is that of independent particles, without local fields or spin–orbit coupling. The free electrons' damping isn't calculated, but taken as 0.1 eV. The transitions between bands are smeared by 0.1 eV, and their lifetimes, which would smooth peaks and dips, are left out.", "A reflectance is a flat surface's at normal incidence, and the colour is that of its mirror reflection in daylight. They and ε are means over polarisations. The film is free-standing and has that mean ε, and the sunlight is AM1.5G. The sphere is far smaller than the wavelength, and a value for a range is a mean over photon energy.", "r²SCAN puts the filled d bands of Cu too high, so any transitions from them begin too low, in a true metal by some tenths of an eV.", "The lowest plasmon is taken as the first energy at which ε₁ rises through zero with an ε₂ under 2, or under 5 if that zero is sharp. The strongest peak of energy loss can lie far higher. Over 8 eV ε₁ often grazes zero, so the plasmon can be many eV wide, and another zero could have counted. Its energy hasn't been tested against measurement."], "structure": {"cell": {"a": 3.162, "c": 20.154}, "sites": [["Sc", "2a", 0, 0, 0], ["Ti", "4e", 0, 0, 0.2917], ["Cu", "4e", 0, 0, 0.1384], ["Cu", "4e", 0, 0, 0.4237]], "relaxed_in": "r²SCAN", "starting_structure": "a calculated one, made by putting other elements into a structure from the Materials Project or the Crystallography Open Database and relaxing it with the learned potential PET-OMat"}, "values": {"unscreened_plasma_energy_of_free_electrons_eV": 3.84, "least_unscreened_plasma_energy_over_polarisations_eV": 2.71, "polarisation_of_plasmon_and_onset": "across c", "lowest_plasmon_eV": 14.1, "interband_onset_eV": null, "reflectance_percent": {"450 nm": 47, "550 nm": 53, "633 nm": 57, "650 nm": 57}, "permittivity_at_633_nm": {"ε1": -0.73, "ε2": 24}, "interband_ε2": {"0.5 eV": 24, "0.75 eV": 23, "1 eV": 35, "1.25 eV": 24, "1.5 eV": 25, "2 eV": 23, "3 eV": 15, "5 eV": 11}, "plasmonic_quality_−ε1/ε2_at_633_nm": 0.03, "colour_CIELAB": {"L*": 78, "a*": 2, "b*": 6, "C*": 6}, "sunlight_absorbed_by_an_opaque_piece_percent": 45, "daylight_through_a_10_nm_film_percent": 24, "width_of_hyperbolic_range_eV": 0.0, "absorption_of_a_small_sphere_in_water_um2_per_um3": {"400 to 700 nm": 15, "700 to 1350 nm": 4.8}, "mean_interband_ε2_from_800_to_2500_nm": 27}, "ground_state": {"method": "r²SCAN", "program": "dft", "energy_above_hull_meV_per_atom": 13, "magnetic_order": "none"}, "notes_on_the_results": {"notes": ["The free electrons' plasma energy is 3.84 eV (4.3 across c and 2.7 along c). The plasmon is given for light polarised across c, where the crystal conducts best. That polarisation's ε₁ first rises through zero at 0.75 eV, but with an ε₂ of 27 that is too damped to count as a plasmon. The lowest zero that is sharp, or has little loss, is the plasmon at 14.10 eV.", "Up to 8 eV, the mean ε₂ of the transitions between bands has a local peak of 37 at 1.0 eV. For light polarised across c, the ε₂ of the transitions between bands is already over 1 at 0.3 eV, the lowest energy that is looked at, so no onset is given. A clear window, in which it stays under 1 just above the plasmon, is looked for only where the plasmon lies under 5 eV.", "At 633 nm, depending on the polarisation, it reflects 55% across c and 59% along c, a contrast of 4 points.", "The absorption of a small sphere of it in water has no strong, clear peak between 0.5 and 5 eV, but rises to 49 μm² per μm³ by 5 eV. The sphere's plasmon needs ε₁ near −3.5 and a small ε₂.", "From 2.48 eV to 3.27 eV, ε₁ is negative for one polarisation and positive for another, and that is the widest of several such stretches. But to count as hyperbolic it has to be larger in size than ε₂ in both, and no such range is 0.05 eV wide. Within that stretch it comes nearest at 2.66 eV, where ε is 1.5 + 14i across c and −1.9 + 17i along c."]}, "run_times": {"this_property": ["r²SCAN single point with independent-particle optics (7 atoms, 675 k-points, 104 bands, k·p interpolation between the k-points): 66 s on 4 vCPUs (AMD EPYC)."]}}